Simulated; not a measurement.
{"formula": "LiTlNpS3", "space_group": "Cmcm", "property": "altermagnetism and spin splitting", "method": {"name": "r²SCAN", "program": "dft", "known_error": "Its classing of a given order agreed with a second analysis for all 137 antiferromagnets in our tests, so it is as sure as the calculated order and structure."}, "notes": ["These values belong to the calculated collinear order, which may well not be the real one, and another order would have others.", "The values leave out spin–orbit coupling.", "The remaining notes are on the crystal's structure and ground state.", "A partly filled 5f shell has several states in r²SCAN, and a calculation can end in one that is up to 0.1 eV per atom above the lowest, with another gap and another ranking of the magnetic orders.", "The moments on neptunium are the spins alone, without the orbital moment, which opposes the spin and is usually as large or larger. The real moments on neptunium, and their order, may be quite different, or they may vanish.", "r²SCAN puts the filled 5f levels of neptunium too high and the empty ones too low, so the real gap may be much wider than r²SCAN's.", "The ground state's two gaps alone don't show whether spin–orbit coupling has inverted the bands.", "r²SCAN can choose the wrong magnetic order, or give one to a crystal that really has none."], "values": {"is_altermagnet": false, "largest_spin_moment_within_a_sphere_μB": 2.94, "best_other_order_less_best_altermagnet_meV_per_magnetic_atom": -1.3}, "structure": {"cell": {"a": 4.066, "b": 13.669, "c": 10.596}, "sites": [["Li", "4c", 0, 0.451, 0.25], ["Tl", "4c", 0, 0.7278, 0.25], ["Np", "4a", 0, 0, 0], ["S", "4c", 0, 0.05, 0.25], ["S", "8f", 0, 0.3754, 0.047]], "relaxed_in": "r²SCAN", "starting_structure": "a calculated one from the Open Quantum Materials Database"}, "ground_state": {"method": "r²SCAN", "program": "dft", "energy_above_hull_meV_per_atom": 3, "magnetic_order": "antiferromagnetic"}, "notes_on_the_results": {"notes": ["In the calculated order, spins are parallel out to 6.68 Å, and opposed in all of the Np–Np pairs at 7.13 Å and in none at 8.13 Å. The real crystal's pattern can be another.", "It isn't an altermagnet, since a translation takes one spin's atoms to the other's, which makes the two spins' bands the same at every k-point. Of the orders that were searched, the best altermagnet lies 1.3 meV per Np higher. That compares the best order of each sort on the structure and k-points of the search's rougher runs, and so leaves out what each gains by relaxing."]}}